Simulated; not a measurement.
{"formula": "MgZnO2", "space_group": "Pmc2_1", "property": "a dopant's or impurity's charge states, levels and formation energy", "of": {"defect": "interstitial Mo"}, "series": ["Guests between the atoms in MgZnO2 (Pmc2_1)", "Mo between the atoms in different crystals"], "results": {"r²SCAN": {"method": {"name": "r²SCAN supercell at one k-point, searched from several starting structures in PBEsol, corrected for its size, and set against HSE06's band edges, with the energies of the states that are stable or nearly so from a larger supercell of 160 atoms", "program": "VASP 6.6.1 for the supercells and the alignment of the band edges, and our DFT code for the host's permittivities, gap in HSE06 and competing phases, with our own scripts for the search, the relaxations and the size correction", "known_error": "As it's run here, against 10 measured levels of interstitials (all in Si or Ge), this method was 0.08 eV off on average, or 7% of the gap (18% at worst), where guessing mid-gap is 27% off. Any that it didn't find in the gap (2) count as at its edge. That passed our mark. As it's run here, against 33 measured levels of 4d and 5d metals on a site (21 in Si or Ge), this method was 0.18 eV off on average, or 14% of the gap (35% at worst), and mostly too high, where guessing mid-gap is 26% off. Any that it didn't find in the gap (5) count as at its edge. That passed our mark. The tests of the method as it's run here weren't blind: the calculation, and our rules for which values count, were refined after results on those cases had been seen, though nothing was fitted to them. Formation energies were checked only for 8 interstitial 3d metals in Si, and were 0.43 eV (16%) from measured ones on average, and mostly too low.", "formation_energies": "They are VASP's, all lowered by 0.18 eV, which is our DFT code's difference from it on single points at a charge of +2, each with its own elements. That is because VASP's PAW files here are lighter. At a charge of +6 the shifted energy still lies about 0.23 eV above our DFT code's."}, "values": {"host_band_gap_in_HSE06_eV": 3.87, "stable_charges": null, "transition_levels": [{"charges": "+6/+5", "above_valence_band_eV": null, "below_conduction_band_eV": null}, {"charges": "+5/+4", "above_valence_band_eV": null, "below_conduction_band_eV": null}, {"charges": "+4/+3", "above_valence_band_eV": null, "below_conduction_band_eV": null}, {"charges": "+3/+2", "above_valence_band_eV": null, "below_conduction_band_eV": null}, {"charges": "+2/+1", "above_valence_band_eV": null, "below_conduction_band_eV": null}], "formation_energy_with_fermi_level_at_valence_band_top_eV": {"+6": null, "+5": null, "+4": null, "+3": null, "+2": -0.06, "+1": null}, "formation_energy_with_fermi_level_in_mid_gap_eV": null, "growth_for_these_energies": {"favours_the_defect": "most", "chemical_potentials_from_elements_at_0_K_eV": {"Mo": -0.15}, "in_equilibrium_with": ["the phases into which the crystal would decompose, in its place", "solid MoZn₃ from OQMD", "solid ZnO from the Materials Project", "solid MgZnMo₃O₈ from our own calculations", "solid MgO from the Materials Project"]}, "unpaired_electrons": {"+6": 0, "+5": 1, "+4": 2, "+3": 1, "+2": 2}}, "bader_charges": {"method": "Bader's partition of r²SCAN's density in our DFT code, on VASP's structures and spins, in units of e. They are usually much smaller than formal charges.", "by_the_cell's_charge": {"+6": {"guest": 2.75, "nearest_neighbours": [{"element": "O", "count": 5, "mean_charge": -1.21, "in_the_perfect_crystal": -1.5}]}, "+5": {"guest": 2.43, "nearest_neighbours": [{"element": "O", "count": 5, "mean_charge": -1.28, "in_the_perfect_crystal": -1.5}]}, "+4": {"guest": 2.15, "nearest_neighbours": [{"element": "O", "count": 4, "mean_charge": -1.3, "in_the_perfect_crystal": -1.5}]}, "+3": {"guest": 1.99, "nearest_neighbours": [{"element": "O", "count": 4, "mean_charge": -1.33, "in_the_perfect_crystal": -1.5}]}, "+2": {"nearest_neighbours": [{"element": "O", "count": 4, "mean_charge": -1.39, "in_the_perfect_crystal": -1.5}]}}}, "second_code": {"method": "Our DFT code repeated the stable states in r²SCAN as single points on VASP's structures and spins, with its own PAW files and its own energies of the elements. It then searched each for a lower electronic state, with the spin free and the atoms held. The structures, the band edges, any change in a larger supercell and any hydrogen-like estimate are taken from the first calculation, so those aren't checked.", "search_by_charge": {"+6": "It found no state more than 0.05 eV lower.", "+5": "It found no state more than 0.05 eV lower.", "+4": "It found no state more than 0.05 eV lower.", "+3": "It found no state more than 0.05 eV lower.", "+2": "It found no state more than 0.05 eV lower."}}}, "HSE06": {"method": {"name": "HSE06 supercell at one k-point, with the atoms relaxed from where r²SCAN left them after a search in PBEsol, and also from where the other hybrid did, and corrected for its size, with r²SCAN's changes of energy in a larger supercell of 160 atoms", "program": "Our DFT code, after the semilocal runs in VASP 6.6.1, with our own scripts for the search, the relaxations and the size correction", "known_error": "As it's run here, against 9 measured levels of interstitials (all in Si or Ge), this method was 0.13 eV off on average, or 12% of the gap (28% at worst), where guessing mid-gap is 26% off. Any that it didn't find in the gap (2) count as at its edge. That missed our pass mark, since it lacked over a fifth of the levels. It gave no value for 1 more. As it's run here, against 33 measured levels of 4d and 5d metals on a site (21 in Si or Ge), this method was 0.12 eV off on average, or 10% of the gap (32% at worst), and mostly too high, where guessing mid-gap is 26% off. Any that it didn't find in the gap (6) count as at its edge. That passed our mark. The tests of the method as it's run here weren't blind: the calculation, and our rules for which values count, were refined after results on those cases had been seen, though nothing was fitted to them."}, "values": {"host_band_gap_eV": 3.87, "stable_charges": null, "transition_levels": [{"charges": "+5/+4", "above_valence_band_eV": null, "below_conduction_band_eV": null}, {"charges": "+4/+3", "above_valence_band_eV": null, "below_conduction_band_eV": null}, {"charges": "+3/+2", "above_valence_band_eV": null, "below_conduction_band_eV": null}, {"charges": "+2/+1", "above_valence_band_eV": null, "below_conduction_band_eV": null}, {"charges": "+1/0", "above_valence_band_eV": null, "below_conduction_band_eV": null}]}}, "DD-RSH-CAM": {"method": {"name": "DD-RSH-CAM supercell at one k-point, with the atoms relaxed from where r²SCAN left them after a search in PBEsol, and also from where the other hybrid did, and corrected for its size, with r²SCAN's changes of energy in a larger supercell of 160 atoms", "program": "Our DFT code, after the semilocal runs in VASP 6.6.1, with our own scripts for the search, the relaxations and the size correction", "known_error": "As it's run here, against 9 measured levels of interstitials (all in Si or Ge), this method was 0.23 eV off on average, or 20% of the gap (54% at worst), and mostly too high, where guessing mid-gap is 26% off. Any that it didn't find in the gap (2) count as at its edge. That missed our pass mark, since it lacked over a fifth of the levels. It gave no value for 1 more. As it's run here, against 31 measured levels of 4d and 5d metals on a site (21 in Si or Ge), this method was 0.17 eV off on average, or 13% of the gap (32% at worst), and mostly too high, where guessing mid-gap is 25% off. Any that it didn't find in the gap (6) count as at its edge. That passed our mark. It gave no value for 2 more. The tests of the method as it's run here weren't blind: the calculation, and our rules for which values count, were refined after results on those cases had been seen, though nothing was fitted to them."}, "values": {"host_band_gap_eV": 5.73, "stable_charges": null, "transition_levels": [{"charges": "+6/+5", "above_valence_band_eV": null, "below_conduction_band_eV": null}, {"charges": "+5/+4", "above_valence_band_eV": null, "below_conduction_band_eV": null}, {"charges": "+4/+3", "above_valence_band_eV": null, "below_conduction_band_eV": null}, {"charges": "+3/+2", "above_valence_band_eV": null, "below_conduction_band_eV": null}, {"charges": "+2/+1", "above_valence_band_eV": null, "below_conduction_band_eV": null}, {"charges": "+1/0", "above_valence_band_eV": null, "below_conduction_band_eV": null}]}}}, "explaining_quantities": {"about": "These are for the first supercell, and the charges that came out stable, except those whose energy is only an estimate. Each functional relaxes from the last one's structure, and stops once it's predicted to gain under 8 meV more (16 in r²SCAN, after its first step), so distances may be a few hundredths of an Å off its own minimum, or still the last one's. One k-point can split bonds that should be equal, by as much as 6% for a soft centre in a narrow gap, and so a splitting of that size doesn't show a real distortion. A guest's move off its site may be false too. Orbitals are Kohn–Sham ones at the supercell's one k-point, which misses the band edges, and count from that functional's own valence-band top with no correction for the cell's charge, so they aren't transition levels. The nearest atoms needn't all be bonded.", "host_band_edges_on_r²SCAN's_structure_with_the_mean_potentials_aligned": {"r²SCAN": {"valence_band_top_eV": 0.0, "conduction_band_bottom_eV": 2.66}, "HSE06": {"valence_band_top_eV": -0.92, "conduction_band_bottom_eV": 2.95}}, "host_static_permittivity_in_r²SCAN_principal_values": [6.5, 6.9, 7.7], "r²SCAN": {"moments_and_shares": "within VASP's atomic spheres", "by_charge": {"+6": {"is_settled": false, "nearest_atoms_Å": {"O": [1.88, 1.9, 1.95, 1.95]}, "largest_move_of_a_host_atom_Å": 1.17, "the_cell's_moment_μB": 0, "highest_filled_orbital": {"eV": -0.14, "percent_on_the_guest": 0}, "lowest_empty_orbital": {"eV": 1.31, "percent_on_the_guest": 74}}, "+5": {"is_settled": false, "nearest_atoms_Å": {"O": [2.0, 2.0, 2.01, 2.03]}, "largest_move_of_a_host_atom_Å": 1.13, "the_cell's_moment_μB": 1, "moment_on_the_guest_μB": 0.83, "highest_filled_orbital": {"eV": 0.79, "percent_on_the_guest": 71}, "lowest_empty_orbital": {"eV": 2.21, "percent_on_the_guest": 70}}, "+4": {"is_settled": false, "nearest_atoms_Å": {"O": [1.93, 1.95, 2.01]}, "largest_move_of_a_host_atom_Å": 2.12, "the_cell's_moment_μB": 2, "moment_on_the_guest_μB": 1.37, "highest_filled_orbital": {"eV": 0.98, "percent_on_the_guest": 73}, "lowest_empty_orbital": {"eV": 2.26, "percent_on_the_guest": 40}}, "+3": {"is_settled": false, "nearest_atoms_Å": {"O": [1.96, 1.97, 2.09]}, "largest_move_of_a_host_atom_Å": 1.94, "the_cell's_moment_μB": 1, "moment_on_the_guest_μB": 0.92, "highest_filled_orbital": {"eV": 1.3, "percent_on_the_guest": 35}, "lowest_empty_orbital": {"eV": 2.87, "percent_on_the_guest": 56}}, "+2": {"is_settled": false, "nearest_atoms_Å": {"O": [1.92, 1.94, 1.95, 2.33]}, "largest_move_of_a_host_atom_Å": 1.86, "the_cell's_moment_μB": 2, "moment_on_the_guest_μB": 1.62, "highest_filled_orbital": {"eV": 1.55, "percent_on_the_guest": 62}, "lowest_empty_orbital": {"eV": 3.39, "percent_on_the_guest": 39}}}}, "HSE06": {"moments_and_shares": "Hirshfeld's and Voronoi's, in our DFT code", "by_charge": {"+5": {"is_settled": false, "nearest_atoms_Å": {"O": [1.97, 1.97, 1.98, 1.99]}, "largest_move_of_a_host_atom_Å": 1.14, "the_cell's_moment_μB": 1, "moment_on_the_guest_μB": 0.78, "highest_filled_orbital": {"eV": 0.97, "percent_on_the_guest": 57}, "lowest_empty_orbital": {"eV": 3.81, "percent_on_the_guest": 53}}, "+4": {"is_settled": false, "nearest_atoms_Å": {"O": [1.92, 1.93, 2.0]}, "largest_move_of_a_host_atom_Å": 2.2, "the_cell's_moment_μB": 2, "moment_on_the_guest_μB": 1.46, "highest_filled_orbital": {"eV": 1.43, "percent_on_the_guest": 49}, "lowest_empty_orbital": {"eV": 4.01, "percent_on_the_guest": 23}}, "+3": {"is_settled": false, "nearest_atoms_Å": {"O": [2.05, 2.1, 2.11, 2.17, 2.18, 2.23], "Mg": [2.52, 2.54]}, "largest_move_of_a_host_atom_Å": 0.89, "the_cell's_moment_μB": 3, "moment_on_the_guest_μB": 2.29, "highest_filled_orbital": {"percent_on_the_guest": 62}, "lowest_empty_orbital": {"eV": 4.46, "percent_on_the_guest": 4}}, "+2": {"is_settled": false, "nearest_atoms_Å": {"O": [1.91, 1.91, 1.92, 2.33]}, "largest_move_of_a_host_atom_Å": 1.87, "the_cell's_moment_μB": 2, "moment_on_the_guest_μB": 1.62, "highest_filled_orbital": {"eV": 2.02, "percent_on_the_guest": 22}, "lowest_empty_orbital": {"eV": 4.67, "percent_on_the_guest": 13}}}}, "DD-RSH-CAM": {"moments_and_shares": "Hirshfeld's and Voronoi's, in our DFT code", "by_charge": {"+6": {"is_settled": false, "nearest_atoms_Å": {"O": [1.82, 1.84, 1.9, 1.9]}, "largest_move_of_a_host_atom_Å": 1.16, "the_cell's_moment_μB": 0, "highest_filled_orbital": {"eV": -0.22, "percent_on_the_guest": 0}, "lowest_empty_orbital": {"eV": 4.91, "percent_on_the_guest": 59}}, "+5": {"is_settled": false, "nearest_atoms_Å": {"O": [1.95, 1.95, 1.95, 1.96]}, "largest_move_of_a_host_atom_Å": 1.14, "the_cell's_moment_μB": 1, "moment_on_the_guest_μB": 0.81, "highest_filled_orbital": {"eV": 0.9, "percent_on_the_guest": 56}, "lowest_empty_orbital": {"eV": 5.85, "percent_on_the_guest": 48}}, "+4": {"is_settled": false, "nearest_atoms_Å": {"O": [1.92, 1.92, 1.98]}, "largest_move_of_a_host_atom_Å": 2.18, "the_cell's_moment_μB": 2, "moment_on_the_guest_μB": 1.54, "highest_filled_orbital": {"eV": 1.5, "percent_on_the_guest": 52}, "lowest_empty_orbital": {"eV": 6.06, "percent_on_the_guest": 12}}, "+3": {"is_settled": false, "nearest_atoms_Å": {"O": [2.05, 2.09, 2.09, 2.17, 2.17, 2.22], "Mg": [2.51, 2.51]}, "largest_move_of_a_host_atom_Å": 0.92, "the_cell's_moment_μB": 3, "moment_on_the_guest_μB": 2.36, "highest_filled_orbital": {"eV": 1.63, "percent_on_the_guest": 62}, "lowest_empty_orbital": {"eV": 6.34, "percent_on_the_guest": 1}}, "+2": {"is_settled": false, "nearest_atoms_Å": {"O": [1.9, 1.9, 1.91, 2.34]}, "largest_move_of_a_host_atom_Å": 1.9, "the_cell's_moment_μB": 2, "moment_on_the_guest_μB": 1.69, "highest_filled_orbital": {"eV": 2.75, "percent_on_the_guest": 24}, "lowest_empty_orbital": {"eV": 6.58, "percent_on_the_guest": 7}}}}}, "structure": {"host": {"relaxed_in": "r²SCAN", "relaxed_by": "our DFT code", "cell": {"a": 3.265, "b": 5.614, "c": 5.153}, "sites": [["Mg", "2a", 0, 0.1706, 0], ["Zn", "2b", 0.5, 0.333, 0.5002], ["O", "2a", 0, 0.1638, 0.6163], ["O", "2b", 0.5, 0.3324, 0.1146]], "starting_structure": "an ordered model of a disordered alloy, made by putting other elements into a structure from the Materials Project or the Crystallography Open Database and relaxing it with the learned potential PET-OMat"}, "defect_in_r²SCAN": {"supercell_vectors_Å": [[-6.529, 5.614, 5.153], [-6.529, 5.614, -5.153], [-6.529, -5.614, 5.153]], "the_16_nearest_atoms_from_the_guest_by_charge_Å": {"+6, not settled": [["O", -1.12, -0.63, -1.17], ["O", -0.95, 0.86, 1.37], ["O", 0.43, 1.67, -0.79], ["O", 1.72, -0.64, -0.67], ["O", 0.33, -1.43, 1.29], ["Mg", -1.27, -0.89, 2.31], ["Mg", 2.29, -0.88, 1.39], ["Zn", 0.66, 2.26, 1.59], ["O", 2.08, 1.01, 1.72], ["Zn", 0.87, -2.08, -1.82], ["Mg", 2.26, 1.11, -1.51], ["Mg", -1.19, 1.79, -2.02], ["O", -2.7, 2.06, -0.89], ["Zn", -2.81, 2.02, 1.05], ["Zn", -2.93, -1.79, -1.47], ["O", 0.58, -3.64, -0.86]], "+5, not settled": [["O", 1.13, -0.56, -1.2], ["O", 0.97, 0.93, 1.48], ["O", -1.79, -0.62, -0.66], ["O", -0.42, 1.78, -0.83], ["O", -0.36, -1.44, 1.38], ["Mg", 1.26, -0.86, 2.29], ["Mg", -2.29, -0.85, 1.37], ["Mg", 1.24, 1.59, -1.97], ["Zn", -0.91, -2.05, -1.75], ["Zn", -0.56, 2.2, 1.76], ["Mg", -2.21, 1.14, -1.52], ["O", -2.09, 1.04, 1.77], ["O", 2.73, 2.04, -0.87], ["Zn", 2.75, 1.99, 1.08], ["Zn", 2.91, -1.78, -1.47], ["Zn", -0.48, -3.56, 1.13]], "+4, not settled": [["O", -1.51, 0.88, -0.41], ["O", 1.69, 0.94, 0.08], ["O", 0.02, -1.94, -0.07], ["O", 0.06, -0.09, 2.01], ["Zn", 1.47, -0.87, -2.07], ["Zn", 0.03, -2.15, 2.07], ["Mg", 1.78, 0.94, 2.24], ["Mg", -1.55, 0.87, 2.64], ["O", 0.18, -0.06, -3.27], ["Mg", 1.68, 2.82, -0.71], ["Mg", -1.58, 2.84, -0.88], ["Zn", -3.31, -0.09, -0.79], ["Mg", -1.65, -2.91, -0.69], ["Zn", 3.42, 0.0, -0.58], ["Mg", 1.68, -3.01, -0.58], ["O", 0.01, 3.64, -0.16]], "+3, not settled": [["O", -1.49, 0.87, -0.52], ["O", 1.64, 1.06, 0.21], ["O", -0.11, -1.96, 0.08], ["O", 0.07, -0.09, 2.09], ["Zn", 1.26, -0.7, -2.05], ["Zn", -0.04, -2.12, 2.14], ["Mg", 1.74, 1.0, 2.28], ["Mg", -1.59, 0.9, 2.59], ["Zn", 3.25, 0.02, -0.59], ["Mg", 1.58, -2.87, -0.61], ["Mg", 1.62, 2.84, -0.73], ["Mg", -1.62, 2.85, -0.88], ["Mg", -1.7, -2.86, -0.71], ["Zn", -3.35, -0.04, -0.84], ["O", 0.12, -0.02, -3.5], ["O", -0.04, 3.7, -0.19]], "+2, not settled": [["O", -1.66, 0.98, 0.03], ["O", 1.6, 1.08, 0.23], ["O", -0.12, -1.94, 0.07], ["O", -0.08, 0.01, 2.33], ["Zn", 1.04, -0.55, -2.15], ["Zn", -0.11, -2.01, 2.14], ["Mg", -1.77, 1.02, 2.19], ["Mg", 1.64, 1.05, 2.3], ["Zn", 3.13, 0.04, -0.7], ["Mg", 1.53, -2.82, -0.69], ["Mg", 1.54, 2.85, -0.78], ["Mg", -1.74, -2.8, -0.76], ["Mg", -1.7, 2.82, -0.82], ["Zn", -3.32, 0.06, -0.8], ["O", 3.14, -1.84, -0.19], ["O", 0.04, 0.03, -3.71]]}}}, "notes": {"on all the methods": ["Charges from +6 to +2 were calculated, in a supercell of 64 atoms whose images lie 10.0 Å apart. There, at one mean-value k-point, away from Γ, VASP relaxed 172 defect structures with PBEsol, and then, with r²SCAN, the best at each charge that the defect held. A relaxation stops, often at its first step in the second functional, once it is predicted to gain under 4 meV more in the first or 8 meV in the second (16 after its first step), and that gain is counted. One that runs out of steps may have up to 50 meV left. The size correction (after Kumagai and Oba) uses a static permittivity of 6.5 to 7.7 by axis. Of the structures in PBEsol, 120 began from random places, at charges of +6, +5, +4, +3 and +2, and six of these came to no usable end. An earlier best structure at each such charge was also relaxed further in PBEsol, towards a tolerance of 0.2 meV. Where PBEsol left other forms near the best there, the lowest few were relaxed in r²SCAN too. Last, four in PBEsol began from the best structure of a nearby charge. That stage, with its finds carried to nearby charges, lowered the first supercell's own state by 0.09 eV at +6 and 0.31 eV at +5. Since the first supercell's size can decide between close structures, four more of them, at charges of +6, +5 and +4, were relaxed in r²SCAN in a larger one too. No clearly lower state came of that.", "Only its likeliest places and some random ones were calculated, so a lower one may have been missed.", "A guest that takes a host atom's site, and leaves that atom between the others, can count as this defect too, but the search often misses such forms. The values aren't compared with those of the two as separate defects, which may cost less.", "Only the nearest neighbours are listed, so longer bonds may be left out.", "Every value leaves out spin–orbit coupling, which in r²SCAN hardly changes the host's gap.", "The host was relaxed with its symmetry kept. On a coarser k-mesh that both codes took, VASP's gap with the supercell's PAW files differs from our DFT code's in HSE06 by −0.040 eV (−1.0%), and in DD-RSH-CAM by −0.059 eV (−1.0%). The conduction-band bottom is set by our DFT code's gap, so depths below it from VASP's cells would change by as much against VASP's own.", "DD-RSH-CAM's share of exact exchange comes from the electronic permittivity in r²SCAN, and wasn't made self-consistent. Fitted to the screening in the random-phase approximation on r²SCAN's bands, its inverse range is 1.39 Å⁻¹.", "The search can still miss a lower structure. In 91 settled defects of a random sample, twelve further random starting structures at each charge that they held lowered the least energy at some Fermi level by over 0.1 eV in 11, in r²SCAN's first supercell. The median of those falls was 0.4 eV (17% of the gap), and the largest 1.9 eV. Counting unstable charges too, 27 of 424 states fell by over 0.1 eV. This record's search had one more round than was tested there, and how often that still misses a structure wasn't measured.", "At a charge of +6 and +5, the search's last stage replaced its earlier state, for a gain of under 0.5 eV. That earlier state could still be the lower in a larger supercell or a hybrid.", "To scale any error here, 0.1 eV is 2.6% of this crystal's gap in HSE06. The tests and other runs of ours that the methods' notes cite mostly used earlier builds of the programs."], "on r²SCAN": ["Aligned by the mean electrostatic potential, HSE06's valence-band top lies 0.92 eV below r²SCAN's, and its conduction-band bottom 0.29 eV above r²SCAN's, whose gap is 2.66 eV with the supercell's settings. Unless it is said below, a deep level stays put while those edges move, so its depth changes by that edge's shift.", "With r²SCAN, VASP also relaxed the states that are stable or nearly so in a larger supercell, of 160 atoms whose images lie 13.1 Å apart, and corrected them likewise. That changed their energies by −0.82 eV at +6, −0.27 eV at +5, −0.40 eV at +4, +0.37 eV at +3 and +0.28 eV at +2. The results include those changes, while the structures and the relaxation that follows a capture are the first cell's. Any other charge takes the change of the nearest one that was repeated. Counting from the valence-band top, the first cell alone gave (+5/+4) at 0.59 eV; (+4/+3) at 1.10 eV; (+3/+2) at 2.00 eV; (+2/+1) not settled; (+1/0) not settled. Not all of that is settled. A still larger cell might move (+6/+5), (+5/+4), (+4/+3) and the formation energy by up to as much again, either way.", "The level (+2/+1) isn't given: a further electron may well be held like the one before it, but this method can't show how deeply. It isn't known whether the defect can turn negative.", "At a charge of +4, with two unpaired electrons and 77% of the atoms' spin on one Mo, it has 4 O at 1.80 to 2.01 Å, and one Zn atom has moved 2.1 Å away from it. At a charge of +3, with one unpaired electron and 84% of the atoms' spin on one Mo, it has 4 O at 1.80 to 2.09 Å, and one Zn atom has moved 1.9 Å away from it. At a charge of +2, with two unpaired electrons and 88% of the atoms' spin on one Mo, it has 4 O at 1.92 to 2.33 Å, and one Zn atom has moved 1.9 Å away from it.", "These energies put the crystal 51 meV per atom above its competing phases of other formulas, so it is taken as level with them, which narrows the chemical potentials' range or fixes them. From its element at 0 K, whatever else that would form, it costs 0.16 eV less.", "The following capture's numbers are only for information, and aren't settled, since the energy of one of its two charges isn't. At a charge of +3 the defect can capture an electron from the conduction-band bottom, which frees 1.96 eV. The atoms then move, by 4.8 amu^½ Å in mass-weighted distance, and give 1.01 eV to phonons, so the emission peaks at 0.95 eV. Of that relaxation, 0.19 eV is the correction for the cell's size, mostly for the ions' polarisation beyond it. The motion and its forces are only those within the cell. By the forces that set off that motion, the phonons' mean energy is 33 meV, and so the Huang–Rhys factor is 31. That makes the band 0.43 eV wide at half its height in the cold, and 0.57 eV at 300 K. The two states' parabolas cross 0.22 eV up, which is the classical barrier to capture without light. Any error in HSE06's gap passes into these energies.", "Where Mo has a partly filled d or f shell, its levels are less sure, since r²SCAN misplaces such a shell. At a charge of +5 the search's last stage found a form 0.5 eV lower in PBEsol. It isn't counted, since it moved atoms too far out for this cell, may have distorted the crystal as a whole, or didn't settle in r²SCAN, so such a state isn't ruled out, and the energy and levels at that charge may be off by as much. At a charge of +6 the correction for the cell's size is 10.8 eV. It takes the charge as a point, and hasn't been tested here at so high a charge, so what rests on that state is less sure than usual.", "At a charge of +5 a lower form was found that couldn't be counted, so its energy and levels aren't settled. At a charge of +6 a lower form was found that couldn't be counted, so its energy and levels aren't settled. A form at a charge of +4, which couldn't be counted, may leave +3 unstable, so the energy and levels at +3 aren't settled. At a charge of +4 a lower form was found that couldn't be counted, so its energy and levels aren't settled. That charge may be the lowest in mid-gap, so the energy there isn't settled. Whether a charge more negative than +1 is stable isn't known, since that turns on an energy that this method can't give.", "These numbers aren't settled, and are only for information. The charges that came out stable are +6, +5, +4, +3, +2, +1 and 0. With the Fermi level at the valence-band top, the formation energy came out at −4.30 eV at a charge of +6, −4.29 eV at +5, −3.83 eV at +4, −1.97 eV at +3, 3.56 eV or less at +1 and 7.34 eV or less at 0. A bound isn't a run's energy, but that of the next charge with a weakly bound carrier added. Counted from the valence-band top, the runs put the level (+6/+5) at 0.02 eV, the level (+5/+4) at 0.45 eV, the level (+4/+3) at 1.87 eV and the level (+3/+2) at 1.91 eV. In mid-gap the formation energy came out at 3.81 eV.", "O₂ is taken as no richer than at 1000 K and 1 bar, and all else is at 0 K. With the Fermi level less than 0.03 eV above the valence-band top its energy is below zero, so it would form until it had pushed the Fermi level back. No growth is in equilibrium with so unstable a crystal. ", "The size correction reaches 10.8 eV in the first supercell, so the energy at a charge of +6, +5, +4, +3 and +2 is less sure. HSE06 often makes so wide a gap too narrow, by a few tenths of an eV or, in the widest, by over 2 eV, so levels may lie further from one edge or both than is given, and one just inside the true gap may be missed. The edges' error also passes into the formation energies of charged states, and of those with a shallow or localised carrier.", "The chemical potentials rest on energies at 0 K in r²SCAN, by our DFT code, of the elements, the host and any competing phases, each relaxed within its symmetry and searched for lower magnetic states in small cells. Those phases were picked from lists of known and predicted crystals by earlier calculations and learned potentials' estimates, so one may have been missed. Unmeasured cells that seem to be only the host with a little of the guest weren't counted.", "The potentials depend on a compound of which our lists have no measured structure. If it isn't really so stable, the defect would usually cost less.", "At a charge of +4 it has pushed one Zn so far that it may have taken that atom's site, and left that atom as the interstitial. The two may then cost less apart."], "on HSE06": ["Our DFT code then relaxed the perfect cell and eight of the defect's structures in HSE06, on the same lattice. The perfect cell's atoms moved by up to 0.01 Å, which gained 0.01 eV, and the defect's structures were given the same moves beforehand. The valence-band top and the gap of 3.87 eV are HSE06's by our DFT code for the crystal's own cell, whose atoms were relaxed likewise, but on a k-mesh and with its symmetry kept. That hardly changed the gap.", "The study in r²SCAN has these doubts. At a charge of +5 a lower form was found that couldn't be counted, so its energy and levels aren't settled. At a charge of +6 a lower form was found that couldn't be counted, so its energy and levels aren't settled. A form at a charge of +4, which couldn't be counted, may leave +3 unstable, so the energy and levels at +3 aren't settled. At a charge of +4 a lower form was found that couldn't be counted, so its energy and levels aren't settled. That charge may be the lowest in mid-gap, so the energy there isn't settled. Whether a charge more negative than +1 is stable isn't known, since that turns on an energy that this method can't give. The hybrid started only from its structures and what those became in the other hybrid, so a level beside a charge of +6, +5, +4 and +3 isn't settled here either.", "At each structure's end our DFT code searched for a lower electronic state, with the net spin free. The atoms were held in that search, so it can miss a state that is lower only once they have moved. For the states that count it found none more than 0.03 eV lower.", "At a charge of +6 the defect was also relaxed from the structure and spin that it has in DD-RSH-CAM, which gave no clearly lower state that it holds tightly. At a charge of +4 the defect was also relaxed from the structure and spin that it has in DD-RSH-CAM, which gave the state that counts, whose gain on relaxing is from there.", "With r²SCAN, VASP also relaxed the states that are stable or nearly so in a larger supercell, of 160 atoms whose images lie 13.1 Å apart, and corrected them likewise. That changed their energies by −0.82 eV at +6, −0.27 eV at +5, −0.40 eV at +4, +0.37 eV at +3 and +0.28 eV at +2. HSE06 wasn't run in that cell, and its energies at those charges are given the same changes. A still larger cell might move a level by up to as much again, either way. Any other charge takes the change of the nearest one that was repeated.", "As the Fermi level rises through the gap, the defect's charge seems to go from +5 to +4, then +3, then +2, then +1, then 0. (+5/+4) isn't settled, and came out 0.45 eV above the valence-band top and 3.41 eV below the conduction-band bottom. (+4/+3) isn't settled, and came out 1.92 eV above the valence-band top and 1.94 eV below the conduction-band bottom. (+3/+2) isn't settled, and came out 2.04 eV above the valence-band top and 1.82 eV below the conduction-band bottom. (+2/+1) isn't settled: at a charge of +1, a further electron may well be held like the one before it, but this method can't show by how much. (+1/0) isn't settled: at a charge of +1, a further electron may well be held like the one before it, but this method can't show by how much. It isn't known whether the defect can turn negative.", "Counting from the valence-band top, the study from r²SCAN's energies, in the same gap, has (+6/+5) at 0.02 eV; (+5/+4) at 0.45 eV; (+4/+3) at 1.87 eV; (+3/+2) at 1.91 eV; (+2/+1) not settled; (+1/0) not settled. Not all of that study's levels are settled.", "At a charge of +4, with two unpaired electrons and 73% of the atoms' spin on one Mo, it has 4 O at 1.80 to 2.00 Å, and one Zn atom has moved 2.2 Å away from it. At a charge of +3, with three unpaired electrons and 76% of the atoms' spin on one Mo, it has 6 O at 2.05 to 2.23 Å, and one Zn atom has moved 0.9 Å away from it. At a charge of +2, with two unpaired electrons and 79% of the atoms' spin on one Mo, it has 3 O at 1.91 Å, and one Zn atom has moved 1.9 Å away from it.", "The defect's own relaxation in HSE06 gained 0.17 eV at +6, 0.09 eV at +5, 0.06 eV at +4, 0.03 eV at +3 and 0.05 eV at +2.", "The following capture's numbers are only for information, and aren't settled, since its level isn't. At a charge of +4 the defect can capture an electron from the conduction-band bottom, which frees 1.94 eV. Its luminescence isn't settled, since the larger supercell changed its two charges' energies unequally, and gave no relaxation energy that applies to it, so these numbers are only for information. Of that relaxation, 0.20 eV is the correction for the cell's size, mostly for the ions' polarisation beyond it. The motion and its forces are only those within the cell. An atom moves by 1.5 Å or more, even to the nearest copy of the final structure. Any error in HSE06's gap passes into these energies. So this capture's relaxation may include a step from one well to another, which one pair of parabolas doesn't describe, and no phonon energy, Huang–Rhys factor, barrier or width is given. The guest has a host atom's site at a charge of +4 but not at +3, so the zero-phonon line and any relaxation energy include that rearrangement, which a capture may not bring about.", "Where Mo has a partly filled d or f shell, its levels are less sure, since its starting structures and spins come from semilocal functionals, and a hybrid too can misplace such a shell. At a charge of +5 the search's last stage found a form 0.5 eV lower in PBEsol. It isn't counted, since it moved atoms too far out for this cell, may have distorted the crystal as a whole, or didn't settle in r²SCAN, so such a state isn't ruled out, and the energy and levels at that charge may be off by as much. At a charge of +5 the correction for the cell's size is 6.3 eV. It takes the charge as a point, and hasn't been tested here at so high a charge, so what rests on that state is less sure than usual.", "HSE06 often makes so wide a gap too narrow, by a few tenths of an eV or, in the widest, by over 2 eV, so levels may lie further from one edge or both than is given, and one just inside the true gap may be missed.", "At a charge of +4 it has in effect taken one Zn's site in the first supercell, so the atom without a site is the host's."], "on DD-RSH-CAM": ["Our DFT code then relaxed the perfect cell and eight of the defect's structures in DD-RSH-CAM, on the same lattice. The perfect cell's atoms moved by up to 0.01 Å, which gained 0.01 eV, and the defect's structures were given the same moves beforehand. The valence-band top and the gap of 5.73 eV are DD-RSH-CAM's by our DFT code for the crystal's own cell, whose atoms were relaxed likewise, but on a k-mesh and with its symmetry kept. That widened the gap by 0.01 eV. DD-RSH-CAM's share of exact exchange falls from 100% at short range to 30% at long range, which is the inverse of the crystal's electronic permittivity, and is half way between at 0.3 Å.", "The study in r²SCAN has these doubts. At a charge of +5 a lower form was found that couldn't be counted, so its energy and levels aren't settled. At a charge of +6 a lower form was found that couldn't be counted, so its energy and levels aren't settled. A form at a charge of +4, which couldn't be counted, may leave +3 unstable, so the energy and levels at +3 aren't settled. At a charge of +4 a lower form was found that couldn't be counted, so its energy and levels aren't settled. That charge may be the lowest in mid-gap, so the energy there isn't settled. Whether a charge more negative than +1 is stable isn't known, since that turns on an energy that this method can't give. The hybrid started only from its structures and what those became in the other hybrid, so a level beside a charge of +6, +5, +4 and +3 isn't settled here either.", "At each structure's end our DFT code searched for a lower electronic state, with the net spin free. The atoms were held in that search, so it can miss a state that is lower only once they have moved. For the states that count it found none more than 0.03 eV lower.", "At a charge of +6 the defect was also relaxed from the structure and spin that it has in HSE06, which gave the state that counts, whose gain on relaxing is from there. At a charge of +4 the defect was also relaxed from the structure and spin that it has in HSE06, which gave no clearly lower state that it holds tightly.", "With r²SCAN, VASP also relaxed the states that are stable or nearly so in a larger supercell, of 160 atoms whose images lie 13.1 Å apart, and corrected them likewise. That changed their energies by −0.82 eV at +6, −0.27 eV at +5, −0.40 eV at +4, +0.37 eV at +3 and +0.28 eV at +2. DD-RSH-CAM wasn't run in that cell, and its energies at those charges are given the same changes. A still larger cell might move a level by up to as much again, either way. Any other charge takes the change of the nearest one that was repeated.", "As the Fermi level rises through the gap, the defect's charge seems to go from +6 to +5, then +4, then +3, then +2, then +1, then 0. (+6/+5) isn't settled, and came out 0.75 eV above the valence-band top and 4.98 eV below the conduction-band bottom. (+5/+4) isn't settled, and came out 1.57 eV above the valence-band top and 4.16 eV below the conduction-band bottom. (+4/+3) isn't settled, and came out 2.89 eV above the valence-band top and 2.84 eV below the conduction-band bottom. (+3/+2) isn't settled, and came out 3.77 eV above the valence-band top and 1.96 eV below the conduction-band bottom. (+2/+1) isn't settled: at a charge of +1, a further electron may well be held like the one before it, but this method can't show by how much. (+1/0) isn't settled: at a charge of +1, a further electron may well be held like the one before it, but this method can't show by how much. It isn't known whether the defect can turn negative.", "Counting from the valence-band top, the study from r²SCAN's energies, in HSE06's gap of 3.9 eV, has (+6/+5) at 0.02 eV; (+5/+4) at 0.45 eV; (+4/+3) at 1.87 eV; (+3/+2) at 1.91 eV; (+2/+1) not settled; (+1/0) not settled. That puts (+6/+5) 3.85 eV, (+5/+4) 3.41 eV, (+4/+3) 2.00 eV and (+3/+2) 1.96 eV below HSE06's conduction-band bottom. Not all of that study's levels are settled.", "At a charge of +4, with two unpaired electrons and 77% of the atoms' spin on one Mo, it has 4 O at 1.80 to 1.98 Å, and one Zn atom has moved 2.2 Å away from it. At a charge of +3, with three unpaired electrons and 79% of the atoms' spin on one Mo, it has 6 O at 2.05 to 2.22 Å, and one Zn atom has moved 0.9 Å away from it. At a charge of +2, with two unpaired electrons and 82% of the atoms' spin on one Mo, it has 3 O at 1.90 Å, and one Zn atom has moved 1.9 Å away from it.", "The defect's own relaxation in DD-RSH-CAM gained 0.09 eV at +6, 0.24 eV at +5, 0.26 eV at +4, 0.08 eV at +3 and 0.13 eV at +2.", "The following capture's numbers are only for information, and aren't settled, since its level isn't. At a charge of +3 the defect can capture a hole from the valence-band top, which frees 2.89 eV. Its luminescence isn't settled, since the larger supercell changed its two charges' energies unequally, and gave no relaxation energy that applies to it, so these numbers are only for information. Of that relaxation, 0.74 eV is the correction for the cell's size, mostly for the ions' polarisation beyond it. The motion and its forces are only those within the cell. An atom moves by 1.5 Å or more, even to the nearest copy of the final structure. Any error in DD-RSH-CAM's gap passes into these energies. So this capture's relaxation may include a step from one well to another, which one pair of parabolas doesn't describe, and no phonon energy, Huang–Rhys factor, barrier or width is given.", "Where Mo has a partly filled d or f shell, its levels are less sure, since its starting structures and spins come from semilocal functionals, and a hybrid too can misplace such a shell. At a charge of +5 the search's last stage found a form 0.5 eV lower in PBEsol. It isn't counted, since it moved atoms too far out for this cell, may have distorted the crystal as a whole, or didn't settle in r²SCAN, so such a state isn't ruled out, and the energy and levels at that charge may be off by as much. At a charge of +6 the correction for the cell's size is 9.4 eV. It takes the charge as a point, and hasn't been tested here at so high a charge, so what rests on that state is less sure than usual.", "In our tests on oxides of Zn, Cd or main-group metals, DD-RSH-CAM's gap was usually wider than the measured one, in nine of them by 0.7 eV on average. So this gap may be too wide, and levels may lie nearer one edge or both than is given.", "At a charge of +4 it has pushed one Zn so far that it may have taken that atom's site, and left that atom as the interstitial. The two may then cost less apart."]}, "run_times": ["HSE06 single point, with a search for lower states, in our DFT code, 2 runs (64 to 65 atoms): 159 to 229 s each on 8 vCPUs (AMD EPYC).", "HSE06 relaxation, with a search for lower states, in our DFT code, 9 runs (64 to 65 atoms): 133 to 1,930 s each on 8 vCPUs (AMD EPYC, Intel Xeon).", "HSE06 band edges of the host in our DFT code (8 atoms): 12 s on 16 vCPUs (AMD EPYC).", "HSE06 relaxation of the host's own cell in our DFT code (8 atoms): 16 s on 8 vCPUs (AMD EPYC).", "HSE06 band edges of the host in our DFT code (8 atoms): 24 s on 8 vCPUs (AMD EPYC).", "DD-RSH-CAM single point, with a search for lower states, in our DFT code, 2 runs (64 to 65 atoms): 240 to 686 s each on 8 vCPUs (AMD EPYC).", "DD-RSH-CAM relaxation, with a search for lower states, in our DFT code, 11 runs (64 to 65 atoms): 191 to 3,377 s each on 8 vCPUs (AMD EPYC, Intel Xeon).", "DD-RSH-CAM band edges of the host in our DFT code (8 atoms): 14 s on 16 vCPUs (AMD EPYC).", "DD-RSH-CAM relaxation of the host's own cell in our DFT code (8 atoms): 81 s on 8 vCPUs (Intel Xeon).", "DD-RSH-CAM band edges of the host in our DFT code (8 atoms): 54 s on 8 vCPUs (Intel Xeon).", "HSE06 single point of a reference in our DFT code (1 atoms): 21 s on 8 vCPUs (AMD EPYC).", "r²SCAN single point, with a search for lower states, in our DFT code, 6 runs (64 to 65 atoms): 29 to 86 s each on 8 vCPUs (AMD EPYC).", "r²SCAN single point of a reference in our DFT code (1 atoms): 4 s on 8 vCPUs (AMD EPYC).", "G₀W₀ of the host in our DFT code (8 atoms): 10 s on 16 vCPUs (AMD EPYC).", "G₀W₀ of a doped supercell in our DFT code (65 atoms): 37 s on 16 vCPUs (AMD EPYC)."]}